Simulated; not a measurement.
{"formula": "MnRhZn", "space_group": "Cm", "property": "magnetocrystalline anisotropy and orbital moments", "method": {"name": "r²SCAN with spin–orbit coupling, in the projected form, by second variation, summed by tetrahedra", "program": "dft", "known_error": "On 20 ferromagnetic metals in our tests, given their measured structures and orders, it had the measured easy direction for 16 and the anisotropy constant within a factor of two for 10, but another order can reverse its sign. r²SCAN has no unique form for spins that can tilt. On 60 random magnets with small cells, in the DFT code but with smearing, older PAW data and coarser k-meshes, the spin–orbit part in its multicollinear form, which we trust less, differed from the projected form's by a median of 21%, and had the other sign for 6. In the projected form, second variation came within 10% of self-consistent runs for 56 of the 58 of those that had both."}, "notes": ["In the calculated order, spins are opposed in all of the Mn–Mn pairs at 2.86 Å and in none at 3.57 Å. The real crystal's pattern can be another.", "The remaining notes are on the crystal's structure and ground state.", "The crystal's structure is within 0.1 Å of space group Imm2.", "r²SCAN can give a metal moments that are too large, or that the real one lacks, and can choose the wrong order.", "r²SCAN's large moments on Mn made several metals' volumes over 5% too large in our tests."], "caution": "The crystal's structure or ground state is in some doubt; see the notes after the results.", "structure": {"cell": {"a": 8.547, "b": 3.568, "c": 2.858, "beta": 108.78}, "sites": [["Mn", "2a", 0, 0, 0], ["Rh", "2a", 0.3398, 0, 0.329], ["Zn", "2a", 0.6751, 0, 0.6686]], "relaxed_in": "r²SCAN", "starting_structure": "a calculated one from the Alexandria database"}, "values": {"anisotropy_constant_MJ_per_m3": 0.59, "anisotropy_energy_meV_per_magnetic_atom": 0.15, "easy_axis": "[1 0 0.88]", "hard_axis": "[0.01 0 1]", "direction_is_clear_of_the_k_point_error": true, "orbital_moments_μB": {"spins along [1 0 0.88]": {"Mn": 0.017, "Rh": 0.011}, "spins along b": {"Mn": 0.02, "Rh": 0.003}}}, "ground_state": {"method": "r²SCAN", "program": "dft", "energy_above_hull_meV_per_atom": 0, "magnetic_order": "antiferromagnetic"}, "notes_on_the_results": {"notes": ["Spin–orbit coupling is added to the collinear state by second variation. In r²SCAN the spin moments within atomic spheres are Mn ±3.80, Rh ±0.09 μB.", "The easiest direction is [1 0 0.88]. Spins along b cost 0.152 meV per magnetic atom more, and along [0.01 0 1], the hardest, 0.350. The barrier between the first two is K = 0.59 MJ/m³, to within about 0.03 from the k-points and how they are summed.", "In meV per magnetic atom, the energy along b less that along [1 0 0.88] is made of +0.184 from spin–orbit coupling in second variation with smearing, −0.005 from removing the smearing and −0.027 from the dipolar fields between the atoms (without a sample's shape). Half the change in each element's spin–orbit energy is Mn +0.040, Rh +0.122, Zn +0.026. That splits what two elements cause together equally between them, and would add up to the first part if second order were exact.", "Orbital moments are means over a site's atoms, projected on orthogonalised (Löwdin) atomic orbitals, in second variation, and positive where parallel to the atom's spin.", "The dipolar part is summed over the spin density of the run without spin–orbit coupling. It leaves out each atom's field on itself, taking an atom to be all the points that lie nearest to it.", "In its projected form, r²SCAN sees the spin density only along the direction that is being tested, so a tilt of the spins away from that direction has no exchange field.", "The finest k-mesh has 4,200 points. The directions' energies are summed on it by tetrahedra, which have no smearing but converge more slowly with the k-mesh. The density, the spin and orbital moments and the elements' shares have a Gaussian smearing of 0.1 eV. The PAW data and the cutoff, of 528 eV, are the defaults of the DFT code.", "The anisotropy is for 0 K, and includes the dipolar energy. We haven't tested the orbital moments against measurements. The anisotropy belongs to the distorted crystal, and can be quite different in space group I4mm, with which the relaxation began.", "The remaining notes are on the crystal's structure and ground state.", "The crystal's relaxation began in space group I4mm with 3 atoms in the primitive cell, and didn't keep that symmetry.", "Against the structure on which the magnetic orders were first compared, the lowest one's relaxation strains the crystal by up to 12.4%."]}, "run_times": {"this_property": ["r²SCAN single point (6 atoms, 525 k-points, spin-polarised): 72 s on 4 vCPUs (Intel Xeon).", "NumPy and SciPy, dipolar sum over the spin density: 3 s on 4 vCPUs (Intel Xeon).", "r²SCAN single point with force-theorem magnetic anisotropy, continued from the converged state (6 atoms, 525 k-points, 4,200-point k-mesh for the non-self-consistent bands, spin-polarised): 7.1 min on 4 vCPUs (Intel Xeon).", "Together these used 34 vCPU-minutes."]}}